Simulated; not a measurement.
{"formula": "VOF", "space_group": "Ama2", "property": "band gap and magnetic moments under pressure", "method": {"name": "r²SCAN+U (U = 1 eV on V), from cells of slightly less and more volume with the shape and atoms relaxed, at 0 K", "program": "dft", "known_error": "In our tests of r²SCAN on nine mostly stiff crystals without moments, the gap's dE/d ln V was on average 1.0 eV from the measured one and its dE/dP 7 meV per GPa, though a soft crystal's error per GPa can be many times that, and those tests say nothing of a magnet's slopes."}, "notes": ["The remaining notes are on the crystal's structure and ground state.", "In our tests on oxides, the gap in r²SCAN with a U missed measured ones by 0.5 eV on average, and was about as often too wide as too narrow.", "r²SCAN+U can choose the wrong magnetic order, or give one to a crystal that really has none."], "caution": "Some of these results are doubtful; see the notes after them.", "structure": {"cell": {"a": 12.301, "b": 6.564, "c": 6.537}, "sites": [["V", "4a", 0, 0, 0], ["V", "4b", 0.25, 0.0073, 0.0604], ["V", "8c", 0.1244, 0.4687, 0.0302], ["O", "4a", 0, 0, 0.7125], ["O", "4b", 0.25, 0.4923, 0.8461], ["O", "8c", 0.1243, 0.1829, 0.0295], ["F", "4a", 0, 0, 0.3208], ["F", "4b", 0.25, 0.4757, 0.2415], ["F", "8c", 0.1255, 0.2905, 0.5286]], "relaxed_in": "r²SCAN+U (U = 1 eV on V)", "starting_structure": "a calculated one from the Alexandria database"}, "values": {"gap_slope_with_pressure_meV_per_GPa": -8.0, "gap_slope_with_log_volume_eV": 1.32, "least_direct_gap_slope_with_log_volume_eV": 1.32, "log_moment_slope_with_log_volume": 0.15, "hydrostatic_bulk_modulus_GPa": 166}, "ground_state": {"method": "r²SCAN+U", "program": "dft", "energy_above_hull_meV_per_atom": 8, "band_gap_eV": 0.71, "magnetic_order": "ferromagnetic"}, "notes_on_the_results": {"notes": ["With 2% less and more volume (steps of 0.02 in ln V), and the shape and atoms relaxed, in the same magnetic order, the pressure changes by +3.49 and −3.15 GPa, which is a bulk modulus of 166 GPa. Each 1% of volume changes a by 0.17%, b by 0.42% and c by 0.41%.", "The r²SCAN+U gap changes by −27 meV when squeezed and by +26 meV when stretched, so dE/d ln V is 1.32 eV and dE/dP is −8.0 meV per GPa.", "The least direct gap changes by −28 meV when squeezed and by +25 meV when stretched, so its dE/d ln V is 1.32 eV and its dE/dP is −7.9 meV per GPa.", "The integral of the spin density's size, which is 0.71 μB per atom, changes by −0.30% when squeezed and by +0.32% when stretched, so d ln m/d ln V is 0.15. The net moment doesn't change.", "Its elastic constants didn't settle whether the structure is mechanically stable, and these results are for it with its symmetry kept.", "The remaining notes are on the crystal's structure and ground state.", "The crystal lies 8 meV per atom above another structure of this formula, one from our own calculations in space group Pmn2_1."]}, "run_times": {"this_property": ["r²SCAN+U relaxation in a fixed cell, 6 runs (24 atoms, 144 k-points, spin-polarised): from 37 s (3 steps) to 84 s (5 steps) on 16 vCPUs, summing to 6.4 min.", "r²SCAN+U single point with band energies, 3 runs (24 atoms, 144 k-points, spin-polarised): from 23 s (bands at 43 k-points) to 45 s (bands at 31 k-points) on 16 vCPUs (AMD EPYC), summing to 96 s.", "Together these used 2.1 vCPU-hours."]}}